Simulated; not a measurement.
{"formula": "RbFeAs2O7", "space_group": "P-1", "property": "refractive index and optical absorption", "method": {"name": "r²SCAN+U by independent particles, moved to HSE06's gap, without excitons, local fields, phonons or spin–orbit coupling", "program": "dft", "known_error": "We have no test on magnets, and in our tests on 54 other crystals with direct gaps over 1.2 eV, it missed the refractive index measured below the gap by 3% on average."}, "notes": ["In a magnet one shift for all transitions is crude, and those within an ion's own shell, which colour many such crystals, are missing.", "The onsets share the error of HSE06's gap. In our tests on 44 magnetic insulators of 3d metals, HSE06 missed the measured gap, mostly an edge of absorption, by 0.7 eV on average, and was usually too wide.", "The remaining notes are on the crystal's structure and ground state.", "In our tests on oxides, the gap in r²SCAN with a U missed measured ones by 0.5 eV on average, and was about as often too wide as too narrow.", "r²SCAN+U can choose the wrong magnetic order, or give one to a crystal that really has none."], "structure": {"cell": {"a": 6.437, "b": 6.524, "c": 8.366, "alpha": 96.18, "beta": 103.36, "gamma": 103.98}, "sites": [["Rb", "1a", 0, 0, 0], ["Rb", "1b", 0, 0, 0.5], ["Fe", "2i", 0.3766, 0.6894, 0.2259], ["As", "2i", 0.1763, 0.4697, 0.8111], ["As", "2i", 0.4876, 0.2456, 0.3343], ["O", "2i", 0.0845, 0.6806, 0.2754], ["O", "2i", 0.2156, 0.647, 0.9809], ["O", "2i", 0.2344, 0.6214, 0.6544], ["O", "2i", 0.3207, 0.3733, 0.226], ["O", "2i", 0.3308, 0.296, 0.8258], ["O", "2i", 0.4323, 1.0024, 0.2229], ["O", "2i", 0.461, 0.2436, 0.5274]], "relaxed_in": "r²SCAN+U (U = 2.5 eV on Fe)", "starting_structure": "a guess, made by putting other elements into another crystal's structure, and relaxing or resizing it with learned potentials"}, "values": {"refractive_index_at_long_wavelengths": 1.77, "electronic_permittivity": 3.12, "refractive_index_at_589_nm": 1.8, "refractive_index_at_589_nm_by_polarisation": {"at 36° from c": 1.78, "at 40° from a": 1.8, "at 30° from b": 1.83}, "birefringence_at_long_wavelengths": 0.036, "birefringence_at_589_nm": 0.04, "abbe_number": 28, "onset_of_direct_absorption_at_1_per_μm_eV": 4.25, "onset_above_band_gap_eV": 0.03, "onset_of_direct_absorption_at_10_per_μm_eV": 4.41, "direct_absorption_at_589_nm_per_μm": 0, "efficiency_of_an_ideal_solar_cell_0.5_μm_thick_by_direct_absorption_percent": 0.0}, "ground_state": {"method": "r²SCAN+U", "program": "dft", "energy_above_hull_meV_per_atom": 0, "magnetic_order": "antiferromagnetic"}, "notes_on_the_results": {"notes": ["Every transition is moved up by 1.14 eV, which makes the least direct gap 4.23 eV, as in HSE06. That is also its band gap, to within 0.02 eV.", "The transition across r²SCAN+U's least direct gap is forbidden or nearly so: its Kane energy 2|p|²/m is under 0.01 eV. The first transition at that point whose mean Kane energy is 1 eV or more lies 2.72 eV higher.", "Some polarisation reaches 1 per μm at 4.23 eV, and at 4.32 eV all of them do, a spread of 0.09 eV. The first polarisation lies at 27° from b and the last nearly perpendicular to the ab plane, 77° apart.", "Up to 11 eV, the mean ε₂, smoothed by 0.1 eV, has peaks of 1.8 at 5.2 eV, 2.2 at 5.9 eV, 2.0 at 7.6 eV and 1.8 at 8.3 eV."]}, "run_times": {"this_property": ["HSE06 single point with band energies (44 atoms, 8 k-points, bands at 7 k-points, spin-polarised): 60 s on 32 vCPUs (Intel Xeon).", "r²SCAN+U single point with independent-particle optics (44 atoms, 60 k-points, 30-point k-mesh for the optics, 351 bands, k·p interpolation between the k-points, spin-polarised): 2.9 min on 16 vCPUs (Intel Xeon).", "r²SCAN+U single point with independent-particle optics (44 atoms, 60 k-points, 1 k-point for the optics, 90 empty bands, spin-polarised): 5.3 min on 16 vCPUs (Intel Xeon).", "Together these used 2.7 vCPU-hours."]}}